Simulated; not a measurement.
{"formula": "GaSe", "space_group": "P6_3mc", "property": "Bader charges", "method": {"name": "r²SCAN+rVV10, with Bader's analysis of the density", "program": "our DFT code", "known_error": "In our tests on over 100 crystals, our DFT code's and VASP's mean charges of an element differed by 0.01 e in the median, and by about 0.3 e at most, in perchlorates, where our DFT code's match a calculation with all the electrons."}, "notes": ["A Bader charge is not an oxidation state: in a salt it's usually smaller, and in an alloy it also counts how the atoms share the space.", "Our own script averages the atoms' charges, and gives any maximum of the density on a bond between two like atoms of a non-metal or metalloid to those atoms.", "The remaining notes are on the crystal's structure and ground state.", "The gap in r²SCAN+rVV10 is typically 20 to 30% too narrow, by our tests."], "structure": {"cell": {"a": 3.755, "c": 32.175}, "sites": [["Ga", "2a", 0, 0, 0], ["Ga", "2a", 0, 0, 0.0756], ["Ga", "2b", "1/3", "2/3", 0.2496], ["Ga", "2b", "1/3", "2/3", 0.3252], ["Se", "2a", 0, 0, 0.2137], ["Se", "2a", 0, 0, 0.3612], ["Se", "2b", "1/3", "2/3", 0.464], ["Se", "2b", "1/3", "2/3", 0.6116]], "relaxed_in": "r²SCAN+rVV10", "starting_structure": "a measured one from the Crystallography Open Database"}, "values": {"mean_charges_e": {"Ga": 0.73, "Se": -0.73}, "mean_basin_volumes_Å3": {"Ga": 17.2, "Se": 31.9}}, "ground_state": {"method": "r²SCAN+rVV10", "program": "our DFT code", "energy_above_hull_meV_per_atom": 0, "magnetic_order": "none"}, "run_times": {"this_property": ["Our DFT code, r²SCAN+rVV10 single point with Bader charges (16 atoms, 200 k-points): 58 s on 4 vCPUs (AMD EPYC)."]}}